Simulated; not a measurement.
{"formula": "Mg5CdS6", "space_group": "C2/m", "property": "large polarons", "method": {"name": "r²SCAN, by Fröhlich's model and Feynman's solution of it, from the band masses, the Born charges and the vibrations at Γ", "program": "dft", "known_error": "In our tests on six simple semiconductors and halides, the electrons' coupling lay within 20% of the value that follows from measurements in five (listed by Devreese, arXiv:cond-mat/0004497) and was half of it in CuCl (whose measured phonon we took from memory), and holes, edges of d or f bands and compounds of Pb, Bi or Po weren't tested."}, "notes": ["Masses are in electron masses, at the polar phonons' energy from each band edge, and α is the Fröhlich coupling. The model leaves out short-range forces, which can trap a carrier whatever its α.", "Here k is in the reciprocal vectors of the cell that is given.", "The remaining notes are on the crystal's structure and ground state.", "The gap in r²SCAN is typically 20 to 30% too narrow, by our tests."], "caution": "Some of these results are doubtful; see the notes after them.", "values": {"electron_frohlich_coupling": null, "electron_polaron_binding_meV": null, "electron_polaron_mass_m_e": null, "hole_frohlich_coupling": 1.96, "hole_polaron_binding_meV": 92, "hole_polaron_mass_m_e": 1.0, "mean_longitudinal_polar_phonon_meV": 46}, "structure": {"cell": {"a": 6.436, "b": 11.143, "c": 6.434, "beta": 109.52}, "sites": [["Mg", "2a", 0, 0, 0], ["Mg", "4g", 0, 0.3349, 0], ["Mg", "4h", 0, 0.1674, 0.5], ["Cd", "2d", 0, 0.5, 0.5], ["S", "4i", 0.244, 0, 0.7561], ["S", "8j", 0.2448, 0.1704, 0.2466]], "relaxed_in": "r²SCAN", "starting_structure": "a calculated one from the Alexandria database"}, "ground_state": {"method": "r²SCAN", "program": "dft", "energy_above_hull_meV_per_atom": 26, "magnetic_order": "none"}, "notes_on_the_results": {"notes": ["ε∞ is 5.28 and ε₀ is 16.7, and 1/ε∞ − 1/ε₀, as a mean over directions, is 0.130. The longitudinal polar modes that screen most lie at about 48 meV.", "Electrons, at the zone-boundary point k = (0.5, 0.5, −0.5): the conductivity mass is 0.37, and α uses ⟨√m⟩² = 0.38. Summed over the polar modes, α is 1.38, and with a mean phonon of 46 meV the length √(ħ/2mω) is 14.8 Å. The polaron is bound by 64.4 meV, and its mass is 0.48. None of these numbers for the electrons counts as a value, since in r²SCAN another valley at the zone-boundary point k = (0, 1, 0), or a flat stretch of the band, lies within 0.05 eV of their edge, and the model leaves that out.", "Holes, at the zone-boundary point k = (0, 1, 0): the conductivity mass is 0.65, and α uses ⟨√m⟩² = 0.76. Summed over the polar modes, α is 1.96, and with a mean phonon of 46 meV the length √(ħ/2mω) is 10.4 Å. The polaron is bound by 92.3 meV, and its mass is 1.0. With the band's anisotropy, the coupling is taken to add to the polaron's mass as α = 2.37 would in a round band. By direction and band, the masses run from about 0.33 to 2.0 or more, so one mass stands for them only roughly."]}, "run_times": {"this_property": ["r²SCAN DFPT Γ-point phonons, permittivity and Born charges with their ground state (12 atoms, 80 k-points, further k-points of its own for the field's response): 46 s on 16 vCPUs (AMD EPYC).", "r²SCAN single point with band energies, 2 runs (12 atoms, 36 k-points): 9 s (bands at 105 k-points) and 13 s (bands at 189 k-points) on 16 vCPUs (AMD EPYC).", "r²SCAN single point with band energies, 3 runs (12 atoms, 36 k-points): from 8 s to 12 s (both of those: bands at 15 k-points) on 4 vCPUs (AMD EPYC), summing to 30 s.", "Together these used 20 vCPU-minutes."]}}